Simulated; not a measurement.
{"formula": "Na3Nd2DyTe6", "space_group": "C2/m", "property": "effective masses", "method": {"name": "r²SCAN+rVV10 without spin–orbit coupling or phonons, as the bare bands' conductivity masses, averaged over each edge's carriers at 300 K", "program": "Our DFT code and BoltzTraP2 26.3.1", "known_error": "We have no test with 4f electrons in the core, and in our tests against HSE06 with spin–orbit coupling, r²SCAN's mean masses were 8% off for the electrons of 12 semiconductors and 13% off for the holes of nine, which were mostly too light."}, "notes": ["A carrier's mass is the harmonic mean over directions.", "The distance to the next band is the least at one k-point, among the states within 0.1 eV of the edge.", "Spin–orbit coupling on its heavy atoms can change the masses markedly.", "Real 4f levels, which are left out, can lie within the gap, and then take the place of a band edge.", "Coordinates of k are in the reciprocal axes of the conventional cell.", "The remaining notes are on the crystal's structure and ground state.", "Nd and Dy are calculated as trivalent, with their 4f electrons held in the core, so those moments and levels are left out. Their PAW files are pslibrary's, regenerated with an added f projector that was set by agreement with VASP.", "The gap in r²SCAN+rVV10 is typically 20 to 30% too narrow, by our tests.", "With spin–orbit coupling a gap in r²SCAN+rVV10 is usually too narrow, so it needn't be nearer the real one than the gap without.", "The ground state's values with spin–orbit coupling are our DFT code's without it, plus the changes that VASP finds in r²SCAN, since our DFT code can't add it with our PAW files that hold 4f electrons in the core."], "caution": "The crystal's structure or ground state is in some doubt; see the notes after the results.", "structure": {"cell": {"a": 7.747, "b": 13.419, "c": 7.869, "beta": 109.17}, "sites": [["Na", "2a", 0, 0, 0], ["Na", "4g", 0, 0.3309, 0], ["Nd", "4h", 0, 0.1663, 0.5], ["Dy", "2d", 0, 0.5, 0.5], ["Te", "4i", 0.2549, 0, 0.7405], ["Te", "8j", 0.2429, 0.3372, 0.7405]], "relaxed_in": "r²SCAN+rVV10", "starting_structure": "a calculated one from the Alexandria database"}, "values": {"electron_mass_mₑ": 0.44, "electron_masses_by_direction_mₑ": {"along b": 0.4, "along a": 0.4, "normal to the ab plane": 0.58}, "electron_density_of_states_mass_mₑ": 1.2, "effective_density_of_conduction_states_at_300_K_per_cm3": 3.3e+19, "conduction_bottom_at": "zone-boundary point k = (0, 1, 0)", "distance_to_the_next_conduction_band_eV": 0.27, "hole_mass_mₑ": 0.58, "hole_masses_by_direction_mₑ": {"along a": 0.43, "along b": 0.43, "normal to the ab plane": 1.8}, "hole_density_of_states_mass_mₑ": 1.1, "effective_density_of_valence_states_at_300_K_per_cm3": 2.9e+19, "valence_top_at": "Γ", "distance_to_the_next_valence_band_eV": 0.0}, "ground_state": {"method": "r²SCAN+rVV10", "program": "our DFT code", "energy_above_hull_meV_per_atom": 2, "magnetic_order_without_4f_moments": "none"}, "notes_on_the_results": {"notes": ["Two bands meet at the valence top, to within 5 meV.", "The remaining notes are on the crystal's structure and ground state.", "The ground state's band edges weren't searched for again with spin–orbit coupling, so its gap with that may be too wide."]}, "run_times": {"this_property": ["Our DFT code, r²SCAN+rVV10 single point with band energies, 6 runs (12 atoms, 3×3×3 k-mesh): from 7 s (bands at 46 k-points) to 40 s (bands at 320 k-points) on 16 vCPUs (Intel Xeon), summing to 2.5 min.", "BoltzTraP2, band interpolation and Boltzmann transport (12 atoms, 6 bands, 814 irreducible k-points): 38 s on 4 vCPUs (AMD EPYC).", "Together these used 43 vCPU-minutes."]}}